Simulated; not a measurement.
{"formula": "CuHg2GaTe4", "space_group": "I-42m", "property": "surface energy and work function", "of": {"face": "(1 1 0)", "terminations": ["CuGaTe2, with Hg2Te2 at 2.20 Å beneath it as cut", "Hg2Te2, with CuGaTe2 at 2.20 Å beneath it as cut"]}, "method": {"name": "r²SCAN+rVV10 on a slab", "program": "dft", "known_error": "In our r²SCAN tests, work functions were 0.2 eV too low on average and up to 0.7 (37 faces of 16 crystals), and five elements' mean surface energies within 21% of measurement; compounds' are untested."}, "notes": ["The surface stress is rough: in our test on one face of a metal, it went from 0.8 to 1.9 N/m with the mesh and the thickness.", "The cut breaks 3.6 Hg–Te (2.81 Å), 1.8 Cu–Te (2.58 Å) and 1.8 Ga–Te (2.65 Å) bonds per nm², for the two new faces together.", "The slab's two sides differ, so its energy and stress are their means, and any pair of numbers is in the order of the terminations.", "The slab is bare and stoichiometric. A learned potential (PET-OMat) chose its cut and starting positions, from which r²SCAN+rVV10 relaxed it, with its middle held. A reconstruction may have been missed, and no other thickness was tried.", "The values leave out spin–orbit coupling.", "The remaining notes are on the crystal's structure and ground state.", "r²SCAN+rVV10 puts Cu's and Ag's filled d levels too high, so such a compound's gap is typically 0.6 to 1.1 eV too narrow, and can close."], "caution": "Some of these results are doubtful; see the notes after them.", "structure": {"cell": {"a": 6.214, "c": 12.686}, "sites": [["Cu", "2a", 0, 0, 0], ["Hg", "4d", 0, 0.5, 0.25], ["Ga", "2b", 0, 0, 0.5], ["Te", "8i", 0.245, 0.245, 0.1117]], "relaxed_in": "r²SCAN+rVV10", "starting_structure": "a calculated one, made by putting other elements into a structure from the Materials Project or the Crystallography Open Database and relaxing it with the learned potential PET-OMat", "slab": {"atoms": 24, "thickness_A": 13.2, "surface_cell": {"a": 7.72, "b": 7.72, "gamma": 110.6}}}, "values": {"mean_surface_energy_J_per_m2": 0.36, "work_function_eV": null, "mean_tensile_surface_stress_averaged_over_directions_N_per_m": 0.3, "outer_atoms_move_out_from_slab_middle_A": [{"Cu": -0.57, "Te": 0.26, "Ga": -0.57}, {"Te": {"least": -0.02, "greatest": 0.3}, "Hg": -0.61}]}, "ground_state": {"method": "r²SCAN+rVV10", "program": "dft", "energy_above_hull_meV_per_atom": 13, "magnetic_order": "none"}, "notes_on_the_results": {"notes": ["The crystal has next to no gap, but the slab has one of 0.73 eV, and its Fermi level is taken at the middle of that. So its levels are unreliable, and aren't given as values.", "The atoms of so soft a crystal can stay where the learned potential left them, with forces under the limit, so the outer atoms' moves are unsure.", "Another cut of this face gives 0.46 J/m².", "The remaining notes are on the crystal's structure and ground state.", "Another structure of this formula, one from Alexandria in space group I-4, lies 13 meV per atom below the crystal."]}, "run_times": {"this_property": ["The learned potential PET-OMat, first guess at the structure, which DFT may not use (8 atoms): 11 s on 4 vCPUs (AMD EPYC).", "The learned potential PET-OMat, screening and relaxations of candidate slabs, 3 runs (at most 112 atoms): from 35 s (1 face) to 4.3 min (13 faces) on 16 vCPUs, summing to 5.7 min.", "r²SCAN+rVV10 relaxation in a fixed cell, 4 runs (cell with vacuum): from 38 s (16 atoms, 36 k-points, 6 steps) to 3.8 min (48 atoms, 18 k-points, 7 steps) on 16 vCPUs (AMD EPYC), summing to 7.3 min.", "r²SCAN+rVV10 single point, 7 runs: from 24 s (16 atoms, 81 k-points, cell with vacuum) to 2.5 min (48 atoms, 36 k-points, cell with vacuum) on 16 vCPUs (AMD EPYC), summing to 8.4 min.", "r²SCAN+rVV10 single point with band energies, 4 runs (cell with vacuum): from 31 s (16 atoms, 81 k-points, bands at 16 k-points) to 3.5 min (48 atoms, 36 k-points, bands at 14 k-points) on 16 vCPUs (AMD EPYC), summing to 7.7 min.", "Together these used 7.8 vCPU-hours.", "These runs were for 4 cuts of its faces together."]}}